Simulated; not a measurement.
{"molecule": "Cr(CO)4(PF3)", "what": "The cross section and rate for the ionisation of tetracarbonyl(trifluorophosphine)chromium by electrons, with its polarisability, in the gas", "formula": "C4CrF3O4P", "ligands": {"CO": "carbonyl", "PF3": "trifluorophosphine"}, "about": "Each species is calculated as one molecule in vacuum, in its lowest form found. Molecules are chosen to fill series, and some have never been made.", "series": ["The ions of M(CO)4(PF3), in the gas", "The ions of Cr(CO)4L (L neutral), in the gas", "The ions of Cr(CO)ₙ(PF3), in the gas"], "method": {"structure": "The lowest form found of the neutral, a singlet, from starts that the learned potential OrbMol-v2 proposed. It was relaxed in ωB97X-D3(BJ), in PySCF.", "cross_section": "The binary-encounter-Bethe (BEB) model of Kim and Rudd (Phys. Rev. A 50, 3954), a formula with no fitted constant, on the binding and kinetic energies of Hartree–Fock orbitals from PySCF 2.15.1. Those are in def2-TZVP. The level with the largest share (94%) of the orbital that ωB97X-D3(BJ)'s ion lacks is moved to ωB97M-V's vertical ionisation energy, as is any that lies above that, and the others keep Hartree–Fock's energies, which are often too deep. The rates depend strongly on those levels, so they're rougher than the peak. It's the total over all the ions that a collision gives, but leaves out excitation followed by autoionisation. Orbitals of like energies are listed together. Atoms beyond Ne have that basis uncontracted, and SBKJC core potentials, after Huo and Kim (Chem. Phys. Lett. 319, 576). Ionisation from those cores is left out.", "on_G₀W₀'s_levels": "The same sum, on ωB97X-D3(BJ)'s orbitals in that basis, with their binding energies from PySCF's G₀W₀ (density-fitted, by analytic continuation), and with no level moved. Each estimates a band of the photoelectron spectrum, without spin–orbit coupling, though beyond about 20 eV a real band often breaks up into satellites. Levels that DFT puts deeper than 40 eV only keep DFT's energies, and are marked so. A level's make-up is Löwdin's, in the free atoms' orbitals.", "dipole_and_polarisability": "ωB97M-V without its VV10 term, in PySCF, with all electrons in x2c-TZVPPall and diffuse functions. The polarisability is the electronic part alone, from the dipole in small static fields."}, "checks_against_measurements": ["On 1 measured peak cross section of a transition metal's compound, BEB on Hartree–Fock's levels is off by 0.30 Å² (2.0%), but that is too few to judge. BEB on G₀W₀'s levels is off by 9.7%.", "The rates, and the cross sections away from the peak, aren't checked.", "On 23 measured first photoelectron bands of transition metals' compounds (mostly closed shells), G₀W₀ is off by a mean of 0.25 eV (2.6%) and at most 0.7 eV, which passes the limit of 5% that was set beforehand. Their deeper levels aren't checked.", "On 16 measured polarisabilities (of hydrides, halides, three metallocenes and OsO4), ωB97M-V is off by a mean of 0.31 Å³ (3.6%), which passes the limit of 6% that was set beforehand, as do its trends. It had no case like this one, so this counts as unchecked."], "vertical_ionisation_energy_eV": {"ωB97M-V": 8.12, "PBE0-D3(BJ)": 8.37, "r²SCAN-D4": 8.57, "B2GP-PLYP-D3(BJ)": 9.14}, "Hartree–Fock_orbitals_[binding_eV,kinetic_eV,electrons]": [[9.2, 83.4, 2], [9.9, 99.9, 4, "moved to the ionisation energy"], [14.0, 48.5, 2], [16.5, 54.8, 6], [17.2, 53.8, 4], [17.7, 52.9, 10], [18.1, 50.4, 2], [18.5, 90.5, 2], [18.9, 86.5, 4], [19.2, 54.3, 2], [20.1, 81.4, 4], [21.5, 70.0, 4], [22.0, 72.3, 8], [22.9, 57.6, 2], [25.5, 61.8, 2], [41.1, 77.4, 8], [44.9, 104.7, 4], [46.4, 92.7, 2], [61.2, 83.1, 6], [96.3, 45.7, 2], [309.7, 436.2, 8], [562.1, 794.4, 8], [717.1, 1013.4, 6]], "BEB_cross_section_Å²": {"10 eV": 0.417, "12 eV": 0.958, "15 eV": 1.71, "20 eV": 3.67, "30 eV": 9.22, "50 eV": 15.2, "70 eV": 17.7, "100 eV": 18.6, "200 eV": 16.6, "500 eV": 10.8, "1000 eV": 6.8}, "its_peak": {"eV": 104, "Å²": 18.6}, "BEB_rate_coefficient_for_Maxwellian_electrons_m³_per_s": {"kT = 2 eV": {"value": 4.8e-16, "with_the_methods'_highest_and_lowest_ionisation_energies": [3e-16, 4.8e-16]}, "kT = 3 eV": {"value": 2.9e-15, "with_the_methods'_highest_and_lowest_ionisation_energies": [2.1e-15, 2.9e-15]}, "kT = 5 eV": {"value": 1.7e-14, "with_the_methods'_highest_and_lowest_ionisation_energies": [1.4e-14, 1.7e-14]}, "kT = 10 eV": {"value": 9.4e-14, "with_the_methods'_highest_and_lowest_ionisation_energies": [8.7e-14, 9.4e-14]}}, "on_G₀W₀'s_levels": {"G₀W₀_levels_[binding_eV,kinetic_eV,electrons,make-up]": [[8.1, 98.5, 4, "71% Cr 3d"], [8.4, 91.1, 2, "66% Cr 3d"], [12.6, 57.0, 2, "30% F 2p, 21% P 3s"], [14.3, 56.3, 2, "33% C 2s, 31% O 2p"], [14.3, 60.7, 2, "28% O 2p, 27% C 2s"], [14.7, 60.9, 2, "25% O 2p, 25% C 2s"], [15.4, 60.0, 4, "55% O 2p, 25% C 2p"], [15.9, 91.0, 2, "95% F 2p"], [16.1, 57.0, 10, "54% O 2p, 28% C 2p"], [16.1, 76.9, 4, "60% F 2p, 28% O 2p"], [16.5, 54.8, 4, "50% O 2p, 28% C 2p"], [17.5, 80.7, 4, "96% F 2p"], [18.5, 66.4, 2, "52% F 2p"], [18.7, 69.8, 2, "42% O 2p"], [19.1, 70.4, 4, "44% O 2p"], [19.4, 74.7, 4, "66% F 2p"], [19.6, 55.4, 2, "27% C 2s, 23% O 2p"], [22.6, 61.5, 2, "55% F 2p, 24% P 3s"], [34.1, 78.1, 2, "57% O 2s"], [34.9, 78.8, 6, "57% O 2s"], [38.4, 105.4, 4, "88% F 2s"], [39.9, 90.1, 2, "75% F 2s"], [53.1, 82.7, 6, "98% Cr 3p", "DFT's"], [83.0, 45.4, 2, "94% Cr 3s", "DFT's"], [283.1, 435.4, 8, "99% C 1s", "DFT's"], [525.4, 793.7, 8, "100% O 1s", "DFT's"], [675.2, 1012.8, 6, "100% F 1s", "DFT's"]], "BEB_cross_section_Å²": {"10 eV": 0.507, "12 eV": 1.07, "15 eV": 1.99, "20 eV": 5.29, "30 eV": 12.0, "50 eV": 18.7, "70 eV": 21.2, "100 eV": 22.0, "200 eV": 19.3, "500 eV": 12.4, "1000 eV": 7.77}, "its_peak": {"eV": 98, "Å²": 22.0}, "BEB_rate_coefficient_for_Maxwellian_electrons_m³_per_s": {"kT = 2 eV": 5.7e-16, "kT = 3 eV": 3.6e-15, "kT = 5 eV": 2.2e-14, "kT = 10 eV": 1.2e-13}, "agreement": "Its first level, at 8.12 eV, is within 1% of ωB97M-V's vertical ionisation energy. Its peak is 18% above that on Hartree–Fock's levels, and its rate at kT = 3 eV is 26% above theirs."}, "in_ωB97M-V": {"dipole_moment_D": 2.31, "mean_polarisability_Å³": 17.9}, "atoms_in_ωB97X-D3(BJ)_Å": "Cr 0.000 0.000 0.000; C -0.292 0.441 -1.765; O -0.469 0.705 -2.869; C -1.554 -1.111 0.010; O -2.492 -1.759 -0.030; C 1.543 1.125 0.058; O 2.454 1.812 0.046; C 1.078 -1.474 -0.570; O 1.707 -2.332 -0.981; F -0.806 3.148 0.113; P -1.251 1.715 0.558; F -1.558 2.044 2.063; F -2.719 1.779 0.021", "run_times": ["ωB97X-D3(BJ) relaxations of a neutral species, with its vibrations, and its single points in four functionals and with spin–orbit coupling, and its ions at that structure, its Hartree–Fock orbitals and its dipole in small fields, in PySCF (13 atoms): 1,471 s on 16 vCPUs (AMD EPYC).", "ωB97X-D3(BJ) single points of a neutral and its cation, with the neutral's Hartree–Fock orbitals and G0W0 levels, in PySCF (13 atoms): 476 s on 16 vCPUs (AMD EPYC)."]}